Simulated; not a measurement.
{"material": "amorphous SiO₂/largely crystalline HfO₂ with an oxide layer of 50% Li and 50% Lu", "family": "dipole layers between amorphous silica and largely crystalline hafnia", "design": {"dopant": "Li", "codopant": "Lu", "share": 50}, "added_cations_1e14_per_cm2": {"Li": 3.63, "Lu": 3.63}, "method": "Learned potentials made this structure. NEP89 quenched the two films, and PET-MAD relaxed them, and then, with every mass set to 25 u, melted the middle of the stack at 5000 K, held it at 3200 K for 4.5 ps, cooled it to 1400 K in 9 ps and then to 100 K, and relaxed it. r²SCAN at 500 eV (PAW, Γ point, dipole correction) then relaxed it for up to 12 steps, towards 0.12 eV/Å. Atoms tagged 0 stayed where the potentials put them, and those tagged 2 moved as one body. The undoped stacks' and crystalline oxides' values were calculated beforehand in the DFT code, with the same PAW files. A threshold shift is the vacuum step of a blank, which is the same stack with a layer of HfO₂, less this stack's.", "check_against_measurements": "This method missed its check: for six elements, differences between mean shifts were 0.32 V off, where 0.25 was allowed and predicting no change gives 0.44. That supports a large change's direction, and not its size. The other quantities are unchecked. No measured shift was compared for Li. No measured shift was compared for Lu.", "limits": "There is no silicon channel, gate metal or fixed charge, and the layer was put at the interface by hand. The potentials have no explicit long-range electrostatics. PET-MAD's energies favour large dipoles more than r²SCAN's do, so it probably exaggerates differences between layers. The slab's free faces can set its gap. The melt's height is fixed by an assumed volume for each oxide, which the added thickness mostly repeats.", "note": "This is one small glass. Its step scatters from glass to glass by 0.6 to 1.2 V, depending on the layer, so only the mean of many is a prediction. A state's shares are as the DFT code divides it among the atoms, and another division would give other shares.", "zero_of_the_shifts": "The blank only adds HfO₂ to HfO₂, which should shift nothing, yet its vacuum step lies 0.26 ± 0.05 V from that of the stack with no layer, for an unknown cause. So the zero of these shifts is unsure by about that much, and those from the blank were mostly more negative than the measured ones.", "threshold_shift_of_all_cells_V": {"mean": -0.632, "standard_error": 0.084, "cells": 128, "mean_from_the_stack_with_no_layer": -0.367}, "r2SCAN": {"vacuum_step_hafnia_less_silica_eV": 0.92, "slab_gap_eV": 2.428, "highest_filled_state_shares": {"O": 0.86, "Si": 0.0, "Hf": 0.01, "Lu": 0.12, "Li": 0.0}, "lowest_empty_state_shares": {"O": 0.69, "Si": 0.28, "Hf": 0.0, "Lu": 0.0, "Li": 0.03}, "threshold_shift_V": -2.781, "largest_force_left_eV_per_angstrom": 0.116, "dopants": {"Li": {"effective_coordination_number": 2.82, "oxygen_bond_angstrom": 1.983, "share_of_its_oxygens_on_Si": 0.83, "share_of_its_oxygens_on_Hf": 0.25}, "Lu": {"effective_coordination_number": 4.9, "oxygen_bond_angstrom": 2.195, "share_of_its_oxygens_on_Si": 0.42, "share_of_its_oxygens_on_Hf": 0.63}}, "Si_O_Si_bridges": 43, "oxygens_on_one_Si": 10, "O_O_bonds": 0}, "structure_from_the_learned_potentials": {"cell_angstrom": [10.5, 10.5, 28.0], "elements": "O O O O Si O Si O O O O O Si O O Si Si Si O Si Si O O O Si O Si O O Si O O O Si O O O O O Si Si O O Si O O O O O Si Si O O O O O O Si Si O Si O O O Si Si O O Si O O Si O Hf Hf O O O O O O O O O O O O Hf O O Hf Hf O O O Hf Hf O O Hf O Hf Hf O Hf Hf Hf Hf O O Hf O Hf O O O O O O O O O O Hf O O O O Hf Hf Hf Hf O O O O Hf O Hf O O Hf O O O O Lu Li Li O O Li Li O O Lu O Lu O Lu", "tags": "0100111100100001010001101111000100100000111011001000101111110001101011012121122222111221122212221112111211211122221211112111212221121222222121111111111111111111", "positions_angstrom": [[7.958, 3.794, 7.575], [6.185, 8.438, 9.93], [5.118, 6.359, 5.275], [9.864, 5.05, 6.024], [2.868, 9.705, 9.519], [0.938, 2.885, 9.767], [3.86, 5.058, 10.412], [2.614, 6.089, 10.56], [9.252, 0.925, 7.726], [0.346, 1.408, 5.593], [4.157, 3.89, 11.524], [6.62, 9.999, 7.589], [1.799, 3.466, 8.537], [5.679, 4.941, 7.364], [5.818, 0.955, 5.416], [0.392, 6.346, 13.534], [1.825, 1.175, 6.271], [6.544, 6.995, 10.622], [1.164, 7.209, 6.482], [4.845, 2.131, 5.967], [5.746, 4.946, 5.731], [6.422, 3.213, 9.611], [6.831, 1.941, 11.899], [1.703, 10.051, 6.276], [6.992, 2.39, 13.457], [5.297, 5.932, 10.273], [8.017, 7.59, 13.31], [6.871, 7.094, 12.198], [5.318, 7.782, 7.605], [0.31, 5.913, 7.056], [3.46, 8.271, 5.93], [7.393, 1.184, 14.493], [8.858, 8.914, 8.755], [5.643, 9.071, 8.538], [2.653, 8.692, 10.769], [2.117, 8.838, 8.355], [7.311, 4.863, 5.266], [4.976, 3.59, 5.215], [1.847, 2.175, 7.559], [2.095, 8.552, 6.757], [9.373, 7.49, 9.345], [2.415, 0.701, 9.994], [7.867, 0.899, 9.836], [9.296, 1.217, 6.097], [7.574, 7.634, 14.888], [3.309, 3.992, 9.173], [4.357, 10.012, 8.856], [9.771, 6.56, 8.081], [9.238, 6.444, 13.256], [6.4, 3.652, 8.048], [5.002, 7.804, 6.005], [8.697, 2.614, 5.521], [8.603, 9.043, 13.037], [8.28, 0.032, 5.547], [10.409, 0.286, 9.929], [4.479, 7.85, 15.336], [0.228, 7.484, 10.234], [9.054, 0.075, 9.081], [7.597, 2.368, 10.542], [1.294, 7.302, 12.539], [6.719, 10.214, 5.952], [3.318, 1.574, 5.693], [5.481, 2.404, 7.477], [0.811, 1.636, 12.058], [0.964, 1.393, 10.522], [8.514, 4.124, 6.079], [5.627, 3.188, 13.77], [6.064, 8.851, 5.327], [4.207, 3.82, 13.244], [8.068, 6.626, 9.946], [1.253, 4.799, 7.788], [1.695, 7.381, 11.007], [6.125, 2.389, 20.962], [8.558, 9.386, 18.562], [7.589, 2.387, 22.354], [1.833, 9.352, 17.049], [9.84, 5.926, 17.148], [0.872, 5.89, 20.965], [0.872, 9.394, 20.961], [0.874, 2.393, 20.971], [8.847, 9.403, 20.764], [3.636, 7.643, 22.72], [4.75, 2.41, 17.157], [7.434, 0.697, 18.887], [0.637, 4.818, 13.039], [6.442, 4.135, 22.784], [3.599, 9.404, 20.765], [0.688, 4.13, 17.425], [10.469, 3.771, 15.446], [3.634, 4.141, 22.731], [5.012, 7.638, 21.255], [7.594, 5.886, 22.353], [9.981, 7.687, 19.059], [1.197, 7.642, 22.773], [8.85, 2.39, 20.772], [5.006, 0.64, 21.254], [5.926, 4.17, 17.474], [8.27, 3.382, 13.754], [2.14, 7.587, 18.789], [10.256, 0.643, 21.256], [4.755, 0.738, 19.169], [3.339, 9.306, 18.608], [0.746, 0.579, 17.386], [6.447, 7.638, 22.78], [3.364, 5.896, 18.646], [5.917, 0.706, 17.498], [7.594, 9.391, 22.35], [3.285, 2.37, 18.619], [10.04, 0.475, 19.053], [9.957, 4.177, 19.113], [2.344, 5.89, 22.35], [6.121, 9.389, 20.965], [2.343, 2.391, 22.359], [8.882, 4.142, 22.727], [7.372, 4.17, 18.967], [1.19, 0.64, 22.783], [4.742, 4.172, 19.131], [7.453, 7.714, 18.585], [2.239, 0.604, 18.829], [7.314, 2.556, 16.914], [8.881, 0.639, 22.729], [4.648, 7.585, 19.039], [9.81, 9.227, 16.917], [8.474, 5.969, 18.63], [6.439, 0.64, 22.779], [1.829, 2.348, 17.06], [3.632, 0.643, 22.727], [1.193, 4.144, 22.785], [10.259, 7.643, 21.252], [8.467, 2.47, 18.794], [0.69, 7.586, 17.33], [10.258, 4.139, 21.259], [4.729, 9.64, 17.22], [8.849, 5.892, 20.768], [8.886, 7.644, 22.721], [3.601, 5.888, 20.768], [2.343, 9.394, 22.349], [3.599, 2.395, 20.773], [5.006, 4.136, 21.259], [7.188, 5.678, 16.924], [6.123, 5.886, 20.968], [8.922, 2.486, 15.537], [4.521, 5.591, 16.955], [7.275, 9.774, 16.78], [8.752, 3.427, 10.734], [4.025, 5.322, 13.682], [3.198, 6.385, 15.224], [8.561, 6.097, 15.651], [4.377, 2.42, 10.14], [10.116, 0.922, 15.262], [9.842, 2.355, 17.397], [9.208, 4.408, 12.424], [8.843, 4.693, 9.443], [2.21, 4.113, 18.865], [1.922, 5.826, 17.042], [1.069, 2.875, 13.727], [0.864, 6.904, 14.979], [8.571, 9.813, 15.02], [3.07, 2.832, 13.748], [5.982, 7.75, 16.684]]}, "structure_after_r2SCAN": {"cell_angstrom": [10.5, 10.5, 28.0], "elements": "O O O O Si O Si O O O O O Si O O Si Si Si O Si Si O O O Si O Si O O Si O O O Si O O O O O Si Si O O Si O O O O O Si Si O O O O O O Si Si O Si O O O Si Si O O Si O O Si O Hf Hf O O O O O O O O O O O O Hf O O Hf Hf O O O Hf Hf O O Hf O Hf Hf O Hf Hf Hf Hf O O Hf O Hf O O O O O O O O O O Hf O O O O Hf Hf Hf Hf O O O O Hf O Hf O O Hf O O O O Lu Li Li O O Li Li O O Lu O Lu O Lu", "tags": "0100111100100001010001101111000100100000111011001000101111110001101011012121122222111221122212221112111211211122221211112111212221121222222121111111111111111111", "positions_angstrom": [[7.958, 3.794, 7.575], [6.168, 8.428, 9.916], [5.118, 6.359, 5.275], [9.864, 5.05, 6.024], [2.861, 9.698, 9.538], [0.94, 2.882, 9.768], [3.798, 5.053, 10.328], [2.556, 6.088, 10.442], [9.252, 0.925, 7.726], [0.346, 1.408, 5.593], [4.033, 3.899, 11.458], [6.62, 9.999, 7.589], [1.799, 3.466, 8.537], [5.679, 4.941, 7.364], [5.818, 0.955, 5.416], [0.186, 6.299, 13.435], [1.825, 1.175, 6.271], [6.472, 6.947, 10.538], [1.164, 7.209, 6.482], [4.845, 2.131, 5.967], [5.746, 4.946, 5.731], [6.412, 3.243, 9.596], [6.545, 1.933, 11.74], [1.703, 10.051, 6.276], [6.689, 2.388, 13.302], [5.237, 5.901, 10.146], [7.875, 7.558, 13.145], [6.697, 6.995, 12.116], [5.318, 7.782, 7.605], [0.31, 5.913, 7.056], [3.46, 8.271, 5.93], [7.1, 1.164, 14.292], [8.858, 8.914, 8.755], [5.643, 9.071, 8.538], [2.607, 8.675, 10.773], [2.117, 8.838, 8.355], [7.311, 4.863, 5.266], [4.976, 3.59, 5.215], [1.847, 2.175, 7.559], [2.095, 8.552, 6.757], [9.34, 7.48, 9.343], [2.394, 0.689, 10.016], [7.824, 0.863, 9.814], [9.296, 1.217, 6.097], [7.43, 7.608, 14.709], [3.307, 3.986, 9.094], [4.357, 10.012, 8.856], [9.771, 6.56, 8.081], [9.091, 6.428, 12.964], [6.4, 3.652, 8.048], [5.002, 7.804, 6.005], [8.697, 2.614, 5.521], [8.397, 9.027, 12.824], [8.28, 0.032, 5.547], [10.401, 0.287, 9.91], [4.185, 7.889, 15.012], [0.185, 7.483, 10.239], [9.042, 0.068, 9.082], [7.526, 2.326, 10.509], [1.276, 7.167, 12.518], [6.719, 10.214, 5.952], [3.318, 1.574, 5.693], [5.481, 2.404, 7.477], [0.713, 1.612, 12.067], [0.938, 1.394, 10.538], [8.514, 4.124, 6.079], [5.348, 3.172, 13.677], [6.064, 8.851, 5.327], [3.945, 3.828, 13.166], [8.015, 6.604, 9.887], [1.253, 4.799, 7.788], [1.66, 7.353, 10.989], [5.618, 2.417, 20.73], [8.112, 9.424, 18.349], [7.083, 2.415, 22.122], [1.435, 9.385, 16.826], [9.422, 5.96, 16.965], [0.365, 5.918, 20.733], [0.365, 9.422, 20.729], [0.368, 2.421, 20.739], [8.341, 9.431, 20.532], [3.129, 7.671, 22.488], [4.326, 2.439, 16.916], [6.96, 0.726, 18.65], [0.475, 4.746, 13.066], [5.935, 4.163, 22.552], [3.092, 9.432, 20.533], [0.229, 4.192, 17.244], [9.983, 3.862, 15.293], [3.127, 4.169, 22.499], [4.505, 7.666, 21.023], [7.088, 5.914, 22.121], [9.507, 7.734, 18.825], [0.69, 7.67, 22.542], [8.343, 2.418, 20.54], [4.499, 0.668, 21.022], [5.478, 4.208, 17.246], [7.936, 3.4, 13.571], [1.677, 7.625, 18.582], [9.749, 0.671, 21.024], [4.273, 0.763, 18.914], [2.897, 9.344, 18.385], [0.311, 0.604, 17.173], [5.94, 7.666, 22.548], [2.911, 5.933, 18.428], [5.468, 0.72, 17.261], [7.088, 9.419, 22.118], [2.838, 2.412, 18.367], [9.572, 0.484, 18.829], [9.452, 4.208, 18.881], [1.837, 5.918, 22.118], [5.615, 9.417, 20.733], [1.836, 2.419, 22.127], [8.375, 4.17, 22.496], [6.879, 4.199, 18.754], [0.684, 0.668, 22.551], [4.255, 4.199, 18.878], [6.995, 7.756, 18.358], [1.773, 0.668, 18.585], [6.891, 2.604, 16.679], [8.374, 0.667, 22.497], [4.174, 7.612, 18.811], [9.416, 9.303, 16.698], [8.011, 6.004, 18.416], [5.932, 0.668, 22.548], [1.404, 2.396, 16.728], [3.126, 0.671, 22.495], [0.687, 4.172, 22.553], [9.752, 7.671, 21.02], [7.988, 2.509, 18.575], [0.265, 7.622, 17.114], [9.751, 4.167, 21.028], [4.323, 9.629, 17.009], [8.342, 5.92, 20.536], [8.38, 7.672, 22.489], [3.095, 5.916, 20.536], [1.836, 9.422, 22.117], [3.092, 2.423, 20.541], [4.5, 4.164, 21.027], [6.77, 5.693, 16.698], [5.616, 5.914, 20.736], [8.534, 2.502, 15.376], [4.105, 5.674, 16.734], [6.871, 9.803, 16.522], [8.715, 3.328, 10.747], [3.76, 5.331, 13.571], [2.854, 6.468, 15.018], [8.194, 6.014, 15.492], [4.449, 2.379, 10.335], [9.824, 1.003, 15.035], [9.422, 2.353, 17.216], [9.076, 4.358, 12.409], [8.83, 4.655, 9.523], [1.73, 4.119, 18.648], [1.504, 5.851, 16.838], [0.834, 2.736, 13.861], [0.473, 7.004, 14.856], [8.265, 9.815, 14.831], [2.832, 2.81, 13.637], [5.603, 7.782, 16.463]]}, "run_times": ["melt and quench of 2 cells with the learned potential PET-MAD, 64 runs (160 atoms): 1,886 to 5,383 s each on 4 vCPUs (AMD EPYC, Intel Xeon).", "r²SCAN relaxation, 128 runs (160 atoms): 102 to 1,441 s each on 16 vCPUs (AMD EPYC, Intel Xeon).", "HSE06 single point, 4 runs (160 atoms): 375 to 519 s each on 16 vCPUs (AMD EPYC)."]}